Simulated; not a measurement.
{"formula": "K2Mo3As3", "space_group": "P-6m2", "property": "optical response and colour of a metal", "method": {"name": "r²SCAN+rVV10", "program": "dft", "known_error": "In our tests on 21 metals, its reflectance near 633 nm missed the measured one by 4 percentage points in the median, but by 19 to 28 in copper, TiN and AuAl₂, and in an earlier test by 38 in VN."}, "notes": ["The spectrum is that of independent particles, without local fields or spin–orbit coupling. The free electrons' damping isn't calculated, but taken as 0.1 eV. The transitions between bands are smeared by 0.1 eV, and their lifetimes, which would smooth peaks and dips, are left out.", "A reflectance is a flat surface's at normal incidence, and the colour is that of its mirror reflection in daylight. They and ε are means over polarisations. The film is free-standing and has that mean ε, and the sunlight is AM1.5G. The sphere is far smaller than the wavelength, and a value for a range is a mean over photon energy.", "The lowest plasmon is taken as the first energy at which ε₁ rises through zero with an ε₂ under 2, or under 5 if that zero is sharp. The strongest peak of energy loss can lie far higher."], "caution": "Some of these results are doubtful; see the notes after them.", "structure": {"cell": {"a": 10.086, "c": 4.424}, "sites": [["K", "1a", 0, 0, 0], ["K", "3k", 0.2054, 0.7946, 0.5], ["Mo", "3j", 0.7604, 0.2396, 0], ["Mo", "3k", 0.5777, 0.4223, 0.5], ["As", "3j", 0.4931, 0.5069, 0], ["As", "3k", 0.8416, 0.1584, 0.5]], "relaxed_in": "r²SCAN+rVV10", "starting_structure": "a calculated one from the Open Quantum Materials Database"}, "values": {"unscreened_plasma_energy_of_free_electrons_eV": 1.62, "least_unscreened_plasma_energy_over_polarisations_eV": 0.68, "polarisation_of_plasmon_and_onset": "along c", "lowest_plasmon_eV": 0.65, "interband_onset_eV": null, "width_of_clear_window_above_plasmon_eV": 0.0, "reflectance_percent": {"450 nm": 43, "550 nm": 45, "633 nm": 39, "650 nm": 38}, "permittivity_at_633_nm": {"ε1": 17, "ε2": 8.9}, "interband_ε2": {"0.5 eV": 7.6, "0.75 eV": 2.2, "1 eV": 3.2, "1.25 eV": 6.0, "1.5 eV": 7.7, "2 eV": 10, "3 eV": 9.2, "5 eV": 9.3}, "colour_CIELAB": {"L*": 72, "a*": -2, "b*": 0, "C*": 2}, "sunlight_absorbed_by_an_opaque_piece_percent": 62, "daylight_through_a_10_nm_film_percent": 25, "width_of_hyperbolic_range_eV": 0.0, "absorption_of_a_small_sphere_in_water_um2_per_um3": {"400 to 700 nm": 9.8, "700 to 1350 nm": 2.8}, "mean_interband_ε2_from_800_to_2500_nm": 4.8}, "ground_state": {"method": "r²SCAN+rVV10", "program": "dft", "energy_above_hull_meV_per_atom": 0, "magnetic_order": "none"}, "notes_on_the_results": {"notes": ["The free electrons' plasma energy is 1.62 eV (0.7 across c and 2.6 along c). The plasmon is given for light polarised along c, where the crystal conducts best. With the transitions between bands, the lowest plasmon lies at 0.65 eV, where that polarisation's ε₁ rises through zero and ε₂, with the free electrons' part, is 4.0. With such a loss a zero counts only if its width is under a fifth of its energy, and this one's width is 0.12 eV, which depends on the assumed damping. By axis, the lowest plasmons are: none under 8 eV (a zero at 0.38 eV is too damped) across c and 0.65 eV along c.", "Up to 8 eV, the mean ε₂ of the transitions between bands has local peaks of 19 at 2.3 eV and 13 at 4.4 eV. For light polarised along c, the ε₂ of the transitions between bands is already over 1 at 0.3 eV, the lowest energy that is looked at, so no onset is given. It is over 1 at the plasmon, so no clear window, in which it would stay under 1, opens there.", "At 633 nm, by axis, ε is 13 + 6.1i across c and 23 + 15i along c. Depending on the polarisation, it reflects 35% across c and 48% along c, a contrast of 12 points by the unrounded values.", "Between 0.5 and 5 eV, a small sphere of it in water absorbs with its most prominent peak at 0.61 eV, where its cross-section for each volume is 7.0 μm² per μm³ and ε is −2.7 + 4.8i for the polarisation that absorbs most. By 5 eV that cross-section has risen further, to 51. The sphere's plasmon needs ε₁ near −3.5 and a small ε₂.", "From 2.50 eV to 4.37 eV, ε₁ is negative for one polarisation and positive for another, and that is the widest of several such stretches. But to count as hyperbolic it has to be larger in size than ε₂ in both, and no such range is 0.05 eV wide. Within that stretch it comes nearest at 2.88 eV, where ε is 7.9 + 7.7i across c and −8.8 + 14i along c.", "Its free electrons move almost only along one direction. Such a metal often opens a gap by a Peierls distortion, which needs a larger cell or less symmetry than the relaxation allows."]}, "run_times": {"this_property": ["r²SCAN+rVV10 single point with independent-particle optics (16 atoms, 250 k-points, 138 empty bands): 28 min on 16 vCPUs (AMD EPYC)."]}}